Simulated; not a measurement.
{"formula": "Ni2Mo3O8", "space_group": "P6_3mc", "property": "relaxed structure and ground state", "method": {"name": "vdW-DF2", "program": "VASP 6.6.1", "in_general": "The crystal is relaxed with density functional theory in VASP, a plane-wave PAW code, using vdW-DF2, a nonlocal van der Waals functional, with spin. DFT starts from a learned potential's guess (PET-MAD or PET-OMat) where that lies near the starting structure, and from the starting structure too where the guess goes far. A few collinear magnetic orders are tried wherever a moment survives, and the relaxation keeps the starting symmetry unless such an order lowers it. All this is at 0 K, for perfectly ordered crystals, without zero-point energy, spin–orbit coupling or a Hubbard U. VASP gives the energies, forces and stresses, and our own optimiser moves the atoms and the cell, with the stress corrected for the finite cutoff.", "caveats": ["This functional's exchange is a GGA's, which makes a magnetic insulator's gap far too narrow, or closes it. In our test rev-vdW-DF2 gave NiCl₂ 1.0 eV, where HSE06 gave 4.2."]}, "notes": ["This functional's exchange is a GGA's, which makes a magnetic insulator's gap far too narrow, or closes it. In our test rev-vdW-DF2 gave NiCl₂ 1.0 eV, where HSE06 gave 4.2."], "structure": {"cell": {"a": 5.894, "c": 10.152}, "sites": [["Ni", "2b", "1/3", "2/3", 0], ["Ni", "2b", "1/3", "2/3", 0.4361], ["Mo", "6c", 0.1462, 0.8538, 0.7013], ["O", "2a", 0, 0, 0.0603], ["O", "2b", "1/3", "2/3", 0.8036], ["O", "6c", 0.1687, 0.8313, 0.3166], ["O", "6c", 0.4891, 0.5109, 0.5854]], "relaxed_in": "vdW-DF2", "starting_structure": "a calculated one from the Materials Cloud three-dimensional crystals database, as copied in the data set Massive Atomic Diversity", "before_relaxation": {"space_group": "P6_3mc", "cell": {"a": 5.716, "c": 9.748}, "sites": [["Ni", "2b", "1/3", "2/3", 0], ["Ni", "2b", "1/3", "2/3", 0.4347], ["Mo", "6c", 0.1466, 0.8534, 0.6994], ["O", "2a", 0, 0, 0.0565], ["O", "2b", "1/3", "2/3", 0.8033], ["O", "6c", 0.1706, 0.8294, 0.3167], ["O", "6c", 0.4892, 0.5108, 0.58]]}}, "values": {"volume_Å3_per_atom": 11.74, "density_g_per_cm3": 5.8, "formation_energy_eV_per_atom": -1.839, "band_gap_eV": 0.34, "least_direct_gap_eV": 0.4, "magnetic_order": "ferromagnetic", "net_spin_moment_μB_per_formula_unit": 4.0, "largest_atomic_spin_moment_μB": 1.53}, "notes_on_the_results": {"notes": ["Relaxed Ni₂Mo₃O₈: space group P6_3mc, 26 atoms in the primitive cell, 11.74 Å³ per atom, 5.80 g/cm³", "Neighbours: Ni1 has 4 O (1 at 1.99 and 3 at 2.01 Å) [NiO₄ tetrahedron, angles 103 to 116°]. Ni2 has 6 O (3 at 2.07 and 3 at 2.20 Å) [NiO₆ octahedron, angles 78 to 96°]. Mo has 6 O at 2.00 to 2.17 Å and 2 Mo at 2.58 Å [MoO₆ octahedron, angles 79 to 100°]. O1 has 3 Mo at 2.07 Å. O2 has 1 Ni at 1.99 Å and 3 Mo at 2.17 Å. O3 has 2 Mo at 2.00 Å and 1 Ni at 2.07 Å. O4 has 2 Ni at 2.01 and 2.20 Å and 2 Mo at 2.13 Å. The shortest Ni–Mo distance is 3.30 Å and Ni–Ni 3.46 Å.", "DFT ends in this structure both from the starting structure and from a learned potential's guess.", "Formation energy: −1.839 eV per atom, from ferromagnetic fcc Ni (space group Fm-3m), bcc Mo (space group Im-3m) and O₂ molecules.", "Magnetism: ferromagnetic, with a net moment of 4.00 μB per formula unit (μ₀M = 0.305 T). The moments within atomic spheres, whose radii are about 0.4 of each atom's shortest bond and so grow with it, are Ni1 1.49, Ni2 1.53, Mo 0.04, O2 0.04, O3 0.05, O4 0.13 μB.", "This is the lowest state found from 17 collinear starts. On one structure close to the final one, rougher runs with fewer k-points give the states these energies in meV per Ni, by the share of Ni1–Ni2 pairs that are opposed: parallel, 0; all at 3.46 Å and half at 4.43 Å, +1.7; all at 3.46 Å and none at 4.43 Å, +1.8; all at 3.46 Å and all at 4.43 Å, +2.5. With each relaxed and with the full k-points, the best other state lies 1.0 meV per Ni higher. The list leaves out further states, from +5.0 up.", "Band gap (vdW-DF2): 0.34 eV, indirect, from M to a point near k = (0.3, 0.28, 0). Both edges belong to the minority spin. The least direct gap within one spin is 0.40 eV, at M. Here k is in the reciprocal axes of the conventional cell."]}, "run_times": {"this_calculation": ["The learned potential PET-OMat, first guess at the structure, which DFT may not use (26 atoms): 15 s on 4 vCPUs (AMD EPYC).", "VASP, vdW-DF2 single point, 43 runs: from 2.5 min to 50 min (both of those: 26 atoms, 75 k-points, spin-polarised, light settings) on 32 vCPUs, summing to 9.4 h.", "The learned potential PET-OMat, finite-difference Hessian to precondition DFT's relaxation, 16 runs: from 8 s (26 atoms) to 18 s (52 atoms) on 4 vCPUs, summing to 3.2 min.", "VASP, vdW-DF2 relaxation, 17 runs: from 10 min (26 atoms, 48 k-points, spin-polarised, 5 steps) to 7.2 h (52 atoms, 16 k-points, spin-polarised, 12 steps) on 32 vCPUs, summing to 24 h.", "VASP, vdW-DF2 single point with band energies, 2 runs (26 atoms, 75 k-points, spin-polarised): 12 min (bands at 14 k-points) and 28 min (bands at 98 k-points) on 32 vCPUs (AMD EPYC).", "Together these used 1085 vCPU-hours."]}}